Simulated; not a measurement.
{"formula": "RhS2", "space_group": "Pa-3", "property": "a calculation that gave no result", "of": {"calculation": "magnetocrystalline anisotropy", "settings": {"functional": "r2SCAN", "self-consistent": false}}, "method": {"name": "magnetocrystalline anisotropy, for the crystal as relaxed in r²SCAN", "program": "dft"}, "notes": ["The remaining notes are on the crystal's structure and ground state.", "A real form can lie above another if it is made at high pressure or temperature. DFT can also misrank two forms, as r²SCAN puts rutile above anatase, and hcp Co above bcc."], "caution": "The crystal's structure or ground state is in some doubt; see the notes after the results.", "structure": {"cell": {"a": 5.739}, "sites": [["Rh", "4a", 0, 0, 0], ["S", "8c", 0.3926, 0.3926, 0.3926]], "relaxed_in": "r²SCAN", "starting_structure": "a calculated one from the Materials Project"}, "ground_state": {"method": "r²SCAN", "program": "dft", "energy_above_hull_meV_per_atom": 91, "magnetic_order": "antiferromagnetic", "kind_of_order_is_decided_in_this_method": false}, "notes_on_the_results": {"notes": ["The anisotropy is not settled, since the spins' response to spin–orbit coupling could not be solved.", "The remaining notes are on the crystal's structure and ground state.", "The crystal lies 91 meV per atom above another structure of this formula, one built by analogy with a form of IrS₂, in space group Pnma.", "The magnetic order is undecided, since the lowest states are too close to rank with confidence. DFT often gives a metal weak moments that the real one lacks, so this one's may not be real.", "In its magnetic order, a distortion strains the crystal by up to 0.3%, which is averaged out in the structure that is given.", "The ground state leaves out spin–orbit coupling, which is strong on Rh, and can change or remove the moments, and with them the order and any gap."]}, "run_times": {"this_calculation": ["r²SCAN single point with force-theorem magnetic anisotropy, stopped by an error (24 atoms, 120 k-points, spin-polarised): 2.7 min on 16 vCPUs (AMD EPYC)."]}}